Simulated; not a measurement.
{"formula": "La2Pd4Ga3Sn", "space_group": "P-4m2", "property": "plasma frequency and Fermi velocity", "method": {"name": "r²SCAN", "program": "The DFT code and BoltzTraP2 26.3.1", "known_error": "In our tests on 28 metals, its plasma frequencies missed the measured ones by 13% in the median and were mostly too high, most of all in the magnets Fe and FeSn, at 1.7 and 2.6 times the measured."}, "notes": ["BoltzTraP2 interpolated the bands from 660 irreducible k-points. The sums over the Fermi surface are at 300 K, without spin–orbit coupling. The plasma frequency is Drude's, unscreened. All electrons are taken to have one mean free path λ, which isn't calculated. Correlations that make electrons heavier are left out."], "structure": {"cell": {"a": 4.482, "c": 10.142}, "sites": [["La", "2g", 0, 0.5, 0.2434], ["Pd", "1a", 0, 0, 0], ["Pd", "1b", 0.5, 0.5, 0], ["Pd", "2g", 0, 0.5, 0.6391], ["Ga", "1c", 0.5, 0.5, 0.5], ["Ga", "2g", 0, 0.5, 0.8837], ["Sn", "1d", 0, 0, 0.5]], "relaxed_in": "r²SCAN", "starting_structure": "a calculated one from the Alexandria database"}, "values": {"plasma_frequency_eV": 4.22, "rms_fermi_velocity_1e5_m_per_s": 4.92, "resistivity_times_mean_free_path_1e-16_ohm_m2": 14.7, "lowest_plasma_frequency_eV": 2.98, "highest_plasma_frequency_eV": 4.72, "resistivity_times_mean_free_path_along_best_axis_1e-16_ohm_m2": 11.6, "resistivity_times_mean_free_path_along_worst_axis_1e-16_ohm_m2": 32.7}, "ground_state": {"method": "r²SCAN", "program": "dft", "energy_above_hull_meV_per_atom": 9, "magnetic_order": "none"}, "notes_on_the_results": {"notes": ["The plasma frequency is 4.72 eV in the ab plane and 2.98 along c, with a root mean square of 4.22. On their own k-mesh, these sums have 0.57 states per eV and atom at the Fermi level.", "The resistivity times λ is 11.6 × 10⁻¹⁶ Ω m² in the ab plane and 32.7 along c, with a harmonic mean of 14.7."]}, "run_times": {"this_property": ["r²SCAN single point with band energies (10 atoms, 216 k-points, bands at 50 k-points): 23 s on 4 vCPUs (AMD EPYC).", "r²SCAN single point with band energies, 6 runs (10 atoms, 216 k-points): from 15 s (bands at 115 k-points) to 47 s (bands at 320 k-points) on 16 vCPUs (AMD EPYC), summing to 3.0 min.", "BoltzTraP2, band interpolation and Boltzmann transport, 4 runs (10 atoms, 8 bands): from 4 s (115 irreducible k-points) to 8 s (660 irreducible k-points) on 4 vCPUs (AMD EPYC), summing to 24 s.", "Together these used 52 vCPU-minutes."]}}